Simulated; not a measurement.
{"formula": "YFeNiGe2", "space_group": "I-4m2", "property": "magnetic ordering temperature, exchange couplings and magnons", "method": {"name": "r²SCAN linear response, with a classical Monte Carlo", "program": "The DFT code and UppASD 6.0.2"}, "notes": ["The spins are turned slightly, with all the electrons free to relax, and the energy is mapped on E = −Σ J e·e over pairs of unit vectors, so a positive J favours parallel spins.", "The response is on a k-mesh of 675 points, with 112 empty bands and a smearing of 0.1 eV.", "The model leaves out anisotropy, which can hold a collinear order against a small gain.", "The Curie–Weiss temperature is much rougher than an ordering temperature, and can have the wrong sign where couplings compete.", "A coupling's neighbours are the number of such pairs that an atom of its first site has, on average.", "The remaining notes are on the crystal's structure and ground state.", "r²SCAN puts the magnetic metals Cr, Fe and Co too low in energy beside many of their compounds, so one that has been made can seem unstable, most of all where that element is among its competing phases.", "r²SCAN can give a metal moments that are too large, or that the real one lacks, and can choose the wrong order."], "caution": "Some of these results are doubtful; see the notes after them.", "values": {"neel_temperature_K": null, "mean_field_temperature_K": null, "curie_weiss_temperature_K": 44, "model_keeps_the_order": false, "magnon_bandwidth_meV": null, "mean_spins_with_what_they_induce_μB": {"Fe": 2.43}, "chief_couplings": [{"pair": "Fe–Fe", "distance_Å": 4.05, "neighbours": 4, "spins": "opposed", "J_meV": -20.5}, {"pair": "Fe–Fe", "distance_Å": 5.74, "neighbours": 2, "spins": "parallel", "J_meV": 20.0}, {"pair": "Fe–Fe", "distance_Å": 5.74, "neighbours": 2, "spins": "parallel", "J_meV": 13.6}, {"pair": "Fe–Fe", "distance_Å": 5.74, "neighbours": 8, "spins": "half opposed", "J_meV": 5.0}, {"pair": "Fe–Fe", "distance_Å": 8.11, "neighbours": 12, "spins": "parallel", "J_meV": -0.8}, {"pair": "Fe–Fe", "distance_Å": 8.11, "neighbours": 8, "spins": "opposed", "J_meV": -0.1}, {"pair": "Fe–Fe", "distance_Å": 11.47, "neighbours": 28, "spins": "29% opposed", "J_meV": {"from": -1.3, "to": 0.8}}]}, "structure": {"cell": {"a": 4.052, "c": 9.943}, "sites": [["Y", "2a", 0, 0, 0], ["Fe", "2c", 0, 0.5, 0.25], ["Ni", "2d", 0, 0.5, 0.75], ["Ge", "4e", 0, 0, 0.3719]], "relaxed_in": "r²SCAN", "starting_structure": "a calculated one from the Open Quantum Materials Database"}, "ground_state": {"method": "r²SCAN", "program": "dft", "energy_above_hull_meV_per_atom": 29, "magnetic_order": "antiferromagnetic"}, "notes_on_the_results": {"notes": ["In this calculation it is a metal.", "All of one atom's couplings add up to: Fe +130 meV. In such a sum each counts as positive where it favours this order. The model fades them out between 7 and 14 Å, and each sum is of the faded ones, though the chief couplings are given whole. Pairs that the crystal's symmetry relates have different couplings in this order, which no Heisenberg model on a rigid lattice would give. The couplings are therefore averaged, and then add up to: Fe +149 meV. In the model, parallel spins lie 69 meV per spin above this order, with the structure held.", "In the model this order is stable against every small turn, so no spiral, canting or other order lies lower. That is for the averaged couplings. With those that were calculated, a small turn lowers this order's energy markedly, so a canted state or another order may lie lower.", "In a classical Monte Carlo (UppASD) it orders at 291 K, against 576 K in mean field. In one direction its order has next to no stiffness, since its layers or chains are hardly coupled or since couplings cancel, and a lone layer or chain of such spins never quite orders. So the Monte Carlo's figure is only an estimate: the temperature at which the order spreads across the finite sample that was simulated, or across one of its layers. Whether and where the real crystal orders would depend on its anisotropy and on quantum fluctuations, which are left out.", "Magnons, by UppASD's linear spin-wave theory without anisotropy: their band is 184 meV wide, and long waves travel at 47 km/s in the fastest direction and 5.2 in the slowest. The higher magnons would be broadened by the electrons' spin flips.", "Since the couplings that were calculated leave this order far from stable, neither its ordering temperatures nor its magnons count as values."]}, "run_times": {"this_property": ["r²SCAN single point (10 atoms, 96 k-points, spin-polarised, light settings): 22 s on 4 vCPUs (AMD EPYC).", "r²SCAN single point with exchange couplings (10 atoms, 675 k-points, spin-polarised): 23 min on 16 vCPUs (AMD EPYC).", "UppASD, classical Heisenberg Monte Carlo temperature scan with the model's ground state and spin waves (2 spins and 142 couplings per cell, supercells of some thousands of spins): 44 s on 16 vCPUs (AMD EPYC).", "Together these used 6.2 vCPU-hours."]}}